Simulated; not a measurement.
{"formula": "CuNiTe3", "space_group": "Cmc2_1", "property": "Bader charges", "method": {"name": "r²SCAN, with Bader's analysis of the density", "program": "our DFT code", "known_error": "In our tests on over 100 crystals, our DFT code's and VASP's mean charges of an element differed by 0.01 e in the median, and by about 0.3 e at most, in perchlorates, where our DFT code's match a calculation with all the electrons."}, "notes": ["Sites are numbered by element in the order of the structure's list, and are given only where an element's atoms differ by 0.05 e or more.", "A Bader charge is not an oxidation state: in a salt it's usually smaller, and in an alloy it also counts how the atoms share the space.", "Our own script averages the atoms' charges, and gives any maximum of the density on a bond between two like atoms of a non-metal or metalloid to those atoms.", "Electrons between the atoms, as in an electride, count as an atom's unless the density has a maximum there.", "The values leave out spin–orbit coupling."], "caution": "The crystal's structure or ground state is in some doubt; see the notes after the results.", "values": {"mean_charges_e": {"Cu": 0.24, "Ni": 0.17, "Te": -0.13}, "charges_of_unlike_sites_e": {"Te1": -0.07, "Te2": -0.08, "Te3": -0.25}, "mean_basin_volumes_Å3": {"Cu": 13.6, "Ni": 12.9, "Te": 28.2}}, "structure": {"cell": {"a": 3.972, "b": 20.636, "c": 5.431}, "sites": [["Cu", "4a", 0, 0.0152, 0], ["Ni", "4a", 0, 0.3264, 0.0134], ["Te", "4a", 0, 0.131, 0.7851], ["Te", "4a", 0, 0.2123, 0.226], ["Te", "4a", 0, 0.4428, 0.8081]], "relaxed_in": "r²SCAN", "starting_structure": "a calculated one from the Alexandria database"}, "ground_state": {"method": "r²SCAN", "program": "our DFT code", "energy_above_hull_meV_per_atom": 69, "magnetic_order": "antiferromagnetic"}, "notes_on_the_results": {"notes": ["The remaining notes are on the crystal's structure and ground state.", "Only some starts reach its moments, and DFT often gives such a metal moments that the real one lacks, so this one's may not be real.", "In its magnetic order, a distortion shifts atoms by up to 0.02 Å, which is averaged out in the structure that is given."]}, "run_times": {"this_property": ["Our DFT code, r²SCAN single point with Bader charges (20 atoms, 200 k-points, spin-polarised): 2.3 min on 16 vCPUs (AMD EPYC)."]}}